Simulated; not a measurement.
{"formula": "Mg2CdSe3", "space_group": "Cc", "property": "phonon spectrum", "method": {"name": "harmonic phonons by finite displacements in r²SCAN+rVV10", "program": "The DFT code for the forces and phonopy 4.13 for the dynamical matrices, with our own scripts for the force constants, their interpolation and the sums", "known_error": "In our tests of r²SCAN on insulators without moments, the highest optical frequency at Γ, without any longitudinal shift, was typically 1.3% from the measured one (91 crystals) and the entropy at 298 K 1.2% (62), with nine in ten within about 6 and 4%, but one soft polar mode was 30% too low. Those tests had phonopy's usual interpolation, and not this one, which hasn't been tested against measurement. It's least sure for the softest sound waves, which it can make too stiff or too soft, and so for the displacements, above all in layers, chains or molecules."}, "notes": ["The force constants are from frozen waves at 6 distinct wavevectors, on a superlattice that is at least 14 Å across.", "The LO–TO splitting is from Born charges and ε∞ found by perturbation theory with r²SCAN.", "The optical frequencies at Γ are without the shift of the longitudinal modes.", "The sums over the modes are given whether or not the crystal survives to each temperature, and leave out anharmonicity and thermal expansion.", "An instability between the calculated wavevectors could be missed, as could a weak one to a uniform strain.", "The Debye temperature is that of a Debye spectrum with the same mean frequency, and can lie far from the usual one, which rests on the sound waves.", "Wavevectors q are in the reciprocal axes of the conventional cell. After ≡ comes the shortest equivalent one.", "The remaining notes are on the crystal's structure and ground state.", "The gap in r²SCAN+rVV10 is typically 20 to 30% too narrow, by our tests."], "structure": {"cell": {"a": 7.327, "b": 12.691, "c": 7.33, "beta": 109.48}, "sites": [["Mg", "4a", 0, 0.0828, 0], ["Mg", "4a", 0.0017, 0.2488, 0.5], ["Cd", "4a", 0.0019, 0.415, 0.001], ["Se", "4a", 0.3707, 0.0874, 0.1184], ["Se", "4a", 0.373, 0.2552, 0.6287], ["Se", "4a", 0.385, 0.4168, 0.129]], "relaxed_in": "r²SCAN+rVV10", "starting_structure": "a calculated one from the Alexandria database"}, "values": {"has_imaginary_modes": false, "highest_frequency_cm-1": 327, "optical_frequencies_at_gamma_cm-1": [42, 43, 55, 59, 68, 75, 85, 90, 98, 100, 153, 154, 158, 160, 163, 171, 174, 177, 177, 180, 183, 273, 275, 277, 278, 279, 280, 281, 282, 286, 287, 290, 302], "highest_longitudinal_frequency_at_gamma_cm-1": 327, "frequencies_at_zone_boundary_cm-1": {"q = (1, 0, 0) ≡ (0, 1, 0)": [33, 38, 43, 43, 55, 55, 61, 62, 74, 79, 94, 97, 103, 110, 154, 154, 162, 174, 175, 176, 178, 180, 182, 182, 274, 274, 275, 278, 279, 280, 283, 284, 295, 301, 308, 317], "q = (0, 0, 1/2)": [34, 34, 35, 35, 55, 55, 74, 74, 88, 88, 94, 94, 110, 110, 155, 155, 161, 161, 174, 174, 177, 177, 185, 185, 273, 273, 277, 277, 280, 280, 283, 283, 290, 290, 314, 314], "q = (1/2, 1/2, 0)": [37, 46, 50, 53, 54, 56, 68, 72, 79, 86, 93, 99, 106, 117, 144, 151, 156, 157, 175, 176, 178, 180, 186, 187, 273, 275, 277, 277, 278, 281, 283, 290, 292, 294, 302, 320], "q = (1/2, 1/2, 1/2)": [41, 42, 43, 48, 55, 58, 58, 70, 73, 75, 80, 89, 117, 124, 139, 143, 162, 172, 174, 176, 179, 181, 184, 186, 273, 273, 274, 276, 277, 281, 285, 293, 299, 301, 309, 315], "q = (1, 0, 1/2) ≡ (0, 1, 1/2)": [45, 45, 53, 53, 60, 60, 69, 69, 79, 79, 89, 89, 126, 126, 137, 137, 153, 153, 175, 175, 182, 182, 186, 186, 274, 274, 276, 276, 277, 277, 290, 290, 296, 296, 311, 311]}, "dispersion_cm-1": {"(ζ, 0, 0)": {"ζ = 0": [0, 0, 0, 42, 43, 55, 59, 68, 75, 85, 90, 99, 100, 154, 155, 158, 160, 163, 172, 174, 177, 179, 183, 184, 273, 275, 277, 278, 279, 280, 281, 286, 287, 289, 302, 327], "ζ = 1/2*": [33, 35, 50, 53, 55, 60, 64, 69, 76, 88, 95, 100, 108, 127, 134, 153, 157, 159, 173, 174, 180, 181, 186, 187, 274, 275, 276, 276, 278, 280, 285, 286, 295, 295, 304, 317], "ζ = 1": [33, 38, 43, 43, 55, 55, 61, 62, 74, 79, 94, 97, 103, 110, 154, 154, 162, 174, 175, 176, 178, 180, 182, 182, 274, 274, 275, 278, 279, 280, 283, 284, 295, 301, 308, 317]}, "(0, ζ, 0)": {"ζ = 0": [0, 0, 0, 42, 43, 55, 59, 68, 75, 87, 90, 98, 100, 153, 154, 158, 160, 163, 171, 177, 177, 180, 181, 186, 273, 275, 277, 278, 279, 280, 282, 286, 287, 290, 302, 327], "ζ = 1/2*": [20, 34, 44, 49, 51, 57, 60, 64, 72, 80, 86, 88, 98, 137, 153, 157, 164, 169, 172, 175, 179, 181, 183, 184, 273, 274, 276, 279, 279, 280, 283, 284, 292, 298, 300, 323], "ζ = 1": [33, 38, 43, 43, 55, 55, 61, 62, 74, 79, 94, 97, 103, 110, 154, 154, 162, 174, 175, 176, 178, 180, 182, 182, 274, 274, 275, 278, 279, 280, 283, 284, 295, 301, 308, 317]}, "(0, 0, ζ)": {"ζ = 0": [0, 0, 0, 42, 43, 55, 60, 68, 75, 85, 90, 98, 100, 153, 154, 158, 160, 163, 174, 175, 177, 177, 183, 186, 273, 275, 277, 278, 280, 281, 282, 284, 287, 290, 302, 325], "ζ = 1/4*": [20, 20, 41, 41, 49, 56, 66, 71, 74, 90, 90, 94, 96, 142, 155, 158, 159, 160, 175, 175, 177, 177, 184, 186, 273, 273, 276, 278, 280, 281, 283, 285, 289, 289, 306, 322], "ζ = 1/2": [34, 34, 35, 35, 55, 55, 74, 74, 88, 88, 94, 94, 110, 110, 155, 155, 161, 161, 174, 174, 177, 177, 185, 185, 273, 273, 277, 277, 280, 280, 283, 283, 290, 290, 314, 314]}}, "density_of_states": {"bin_width_cm-1": 20, "percent_of_modes": [0, 3, 13, 10, 8, 2, 3, 8, 11, 9, 0, 0, 0, 14, 13, 5, 1]}, "mean_frequency_cm-1": 170, "mean_frequency_by_element_cm-1": {"Mg": 251, "Cd": 100, "Se": 140}, "debye_temperature_of_the_mean_frequency_K": 326, "widest_gap_cm-1": 84, "branch_groups": [{"branches": 24, "range_cm-1": [0, 188], "kinetic_energy_percent": {"Se": 66, "Cd": 25}}, {"branches": 12, "range_cm-1": [272, 327], "kinetic_energy_percent": {"Mg": 82, "Se": 18}}], "zero_point_energy_meV_per_atom": 31.6, "vibrational_free_energy_meV_per_atom": {"50 K": 31, "100 K": 26, "200 K": 4, "298 K": -28, "600 K": -169, "1000 K": -415}, "vibrational_entropy_J_per_K_mol_atoms": {"50 K": 5.5, "100 K": 13.7, "200 K": 26.8, "298 K": 35.7, "600 K": 52.5, "1000 K": 65.1}, "isochoric_heat_capacity_J_per_K_mol_atoms": {"50 K": 8.4, "100 K": 15.5, "200 K": 21.5, "298 K": 23.2, "600 K": 24.5, "1000 K": 24.8}, "isochoric_specific_heat_at_298_K_J_per_g_K": 0.351, "mean_on_site_force_constant_N_per_m": {"Mg": 99, "Cd": 90, "Se": 115}, "rms_displacement_along_one_axis_at_298_K_Å": {"Mg": 0.127, "Cd": 0.138, "Se": 0.119}, "rms_displacement_along_one_axis_at_0_K_Å": {"Mg": 0.061, "Cd": 0.047, "Se": 0.046}, "rms_displacement_by_axis_at_298_K_Å": {"Mg": {"a": 0.127, "b": 0.126, "c": 0.127}, "Cd": {"a": 0.137, "b": 0.137, "c": 0.139}, "Se": {"a": 0.119, "b": 0.118, "c": 0.119}}}, "ground_state": {"method": "r²SCAN+rVV10", "program": "dft", "energy_above_hull_meV_per_atom": 17, "magnetic_order": "none"}, "notes_on_the_results": {"notes": ["For the interpolation, each force constant, apart from the dipoles' part, which is summed by Ewald's method, is shared among its pair's periodic images, with weights that fall as the seventh power of their distance, and the shares are then adjusted to meet Born and Huang's conditions of rotational invariance and zero stress. That leaves the modes at the superlattice's own wavevectors as they were calculated.", "The zone's boundary is listed only where a wave doubles the cell. The softest mode there has 51% of its kinetic energy on Cd and 45% on Se. Cd moves furthest.", "The dispersion's lines are in the reciprocal axes of the conventional cell, and run from Γ up to the wave that doubles the primitive cell. A point with * is interpolated, which is least sure for the lowest branches, and can make a real mode imaginary, or an imaginary one real. At ζ = 0 the longitudinal modes have their shift for that direction."]}, "run_times": {"this_property": ["r²SCAN+rVV10 single point, 81 runs: from 30 s (12 atoms, 96 k-points) to 6.2 min (24 atoms, 48 k-points) on 4 vCPUs, summing to 2.5 h.", "r²SCAN+rVV10 single point, 65 runs: from 10 s (12 atoms, 96 k-points) to 88 s (24 atoms, 48 k-points) on 16 vCPUs, summing to 32 min.", "r²SCAN+rVV10 single point, 17 runs (24 atoms, 48 k-points): 3 to 4 s each on one H100 GPU, summing to 60 s.", "r²SCAN DFPT permittivity and Born charges with their ground state (12 atoms, 60 k-points, further k-points of its own for the field's response): 6.3 min on 4 vCPUs (Intel Xeon Platinum 8259CL).", "phonopy, phonon spectrum and thermal properties from given force constants (12 atoms): 4 s on 4 vCPUs (AMD EPYC).", "phonopy, phonon spectrum and thermal properties from given force constants (12 atoms): 26 s on 1 vCPU (Intel Xeon).", "phonopy, phonon density of states from given force constants (12 atoms): 10 s on 1 vCPU (Intel Xeon).", "phonopy, phonon dispersion from given force constants (12 atoms): 1 s on 1 vCPU (Intel Xeon).", "Together these used 19 vCPU-hours and 60 s of an H100."]}}